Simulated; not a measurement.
{"property": "adsorption energy", "adsorbate": "ZrCp(NMe2)3", "adsorbate_name": "(cyclopentadienyl)tris(dimethylamido)zirconium", "adsorbate_formula": "C11H23N3Zr", "surface": "bare θ-TaN(0001), ending in Ta", "definition": "The energy of the slab with one adsorbate, less those of the relaxed clean slab and the free adsorbate, so that a negative one means binding. It has no zero-point, thermal or spin–orbit term.", "method": "Plane-wave PAW DFT, with a dipole correction and Gaussian smearing of 0.2 eV, extrapolated to none. r²SCAN+rVV10 relaxed the slabs at a cutoff of 570 eV with a shifted 2×2 mesh, and their energies are single points with a shifted 3×3 mesh. rev-vdW-DF2 and vdW-DF2 each relaxed the lowest structure and its references again, with no search of its own (so a looser form may be lower in it) and with the slab scaled to its own lattice, at 510 eV (570 for vdW-DF2). The free adsorbate is in a box, at Γ with 0.01 eV of smearing, relaxed from a conformer that the learned potential OrbMol chose. The DFT code's cutoffs are the middle of a smooth edge, and its single points have its search for lower electronic states. The slab's runs have no spin.", "slab": "The slab was cut from the bulk crystal, with 7 atomic layers, and Ta outermost on both sides. The lowest 3 are held at the bulk's places. Its cell has 48 Ta and 36 N, and one adsorbate on one side, which is 1.12 per nm².", "search": "The learned potential PET-MAD with D3 and another learned potential proposed poses from 240 starts and 48 further moves. DFT took a few steps in 15 trials, and went on to relax 6. The search was for the whole molecule, and didn't look for its reactions, whose products may lie much lower. A further search with PET-MAD, from 80 more starts, let the molecule's ligands slip on its metal, and DFT's trials include its best whole poses. Starts were put in contact, so a barrier may lie between the gas and a structure here.", "known_errors": "Against 5 measured energies of small molecules on RuO₂, IrO₂ and TiN, r²SCAN+rVV10 failed our check. It missed them by 0.47 eV on average (41% of their mean), mostly binding too strongly. The other methods' errors in the energies were 31% in rev-vdW-DF2, 17% in vdW-DF2 and 36% in RPBE. None of those adsorbates had Zr. Against the RPA on its own structures, on Cu, Ru, Mo and TiN, r²SCAN+rVV10 bound molecules more strongly by 0.42 eV on average (44%, in 38 cases), and atoms and radicals by 0.45 eV (12%, in 17). rev-vdW-DF2 did so by 21% and 13%. In 70 random cases, two searches that were at least as thorough as this one differed by over 0.05 eV in five (by up to 1.2 eV, or about 50%), and in a sixth only one of them found a minimum with the molecule whole. So a lower structure is missed in a few per cent or more. In 25 cases, 1.3 to 2 times the area moved the energy by 0.02 eV on average (1%), and 0.19 at most. On ten metallic faces two more held layers moved CO's and O's energies by 0.06 eV on average (2%), and by 0.13 at most.", "notes": ["A ligand has slipped or loosened, so that 1 of the molecule's 5 Zr–C bonds are still near a normal length.", "θ-TaN has the structure of WC, and isn't the usual hexagonal phase, ε. Barrier films are mostly cubic or amorphous.", "The energies here count from a higher, metastable form."], "doubts": ["Some of these results are doubtful; see the notes after them."], "adsorption_energy_eV": {"r²SCAN+rVV10": -5.47, "rev-vdW-DF2": -4.71, "vdW-DF2": -2.24}, "agreement": "The 3 functionals agree on the sign. They span 3.23 eV, or 59% of r²SCAN+rVV10's value.", "lower_product_from_another_start": {"about": "So in r²SCAN+rVV10 the whole adsorbate is at best metastable. The barrier to this wasn't calculated and may be high, and other products may lie lower.", "binding": "It is split into C11H22N3Zr (bonded to the surface's Ta) and H (bonded to the surface's Ta). Within the adsorbate 4 Zr–C and 2 C–H bonds opened and 1 Zr–H bond formed.", "energy_from_the_same_zero_eV": {"r²SCAN+rVV10": -7.09, "rev-vdW-DF2": -6.3, "vdW-DF2": -3.83}}, "in_r²SCAN+rVV10": {"geometry": {"about": "A bond here is a distance within 0.4 Å of the sum of two covalent radii, or 0.3 Å with H.", "binding": "2 of its C are each bonded to 1 Ta of the surface; 2 of its C are each bonded to 2 Ta of the surface; 1 of its C is bonded to 3 Ta of the surface; 2 of its N are each bonded to 1 Ta of the surface; 1 of its H is bonded to 1 Ta of the surface. Within the adsorbate 4 Zr–C bonds opened and 1 Zr–H bond formed.", "bonds_to_the_surface": {"adsorbate C (which had bonds to 2 C, 1 H and 1 Zr) to surface Ta (which had 3 N among its neighbours)": {"ang": [2.09, 2.18, 2.3, 2.33, 2.35, 2.41, 2.42, 2.47, 2.5], "bond_index_ICOBI": [0.62, 0.46, 0.45, 0.32, 0.38, 0.28, 0.31, 0.3, 0.27]}, "adsorbate N (which had bonds to 2 C and 1 Zr) to surface Ta (which had 3 N among its neighbours)": {"ang": [2.36, 2.41], "bond_index_ICOBI": [0.41, 0.38]}, "adsorbate H (which had bonds to 1 C) to surface Ta (which had 3 N among its neighbours)": {"ang": [2.26], "bond_index_ICOBI": [0.06]}}, "height_of_its_lowest_C_over_the_outermost_Ta_ang": 1.71, "its_most_changed_bonds_free_and_adsorbed_ang": {"Zr–C": [[2.585, 4.829], [2.588, 4.699], [2.567, 3.555], [2.561, 3.465]], "C–C": [[1.411, 1.574], [1.417, 1.543], [1.409, 1.516], [1.418, 1.51]], "Zr–N": [[2.061, 2.164], [2.073, 2.16], [2.061, 2.118]]}, "largest_move_in_the_slab_but_for_H_ang": {"Ta": 0.16}, "shortest_distance_to_its_periodic_images_ang": 2.01}, "parts_of_the_energy_eV": {"straining_the_slab": 0.45, "straining_the_adsorbate": 7.71, "between_its_periodic_images_without_the_slab": -0.09, "joining_the_two_in_those_shapes": -13.54}, "rVV10's_term_within_the_whole_eV": -1.57, "bader_charges_e": {"net_on_the_adsorbate's_atoms": -2.22, "at_its_closest_bonds_before_and_after": {"adsorbate N (which had bonds to 2 C and 1 Zr)": [-1.24, -1.25], "adsorbate C (which had bonds to 2 C, 1 H and 1 Zr)": [-0.15, -0.3], "adsorbate H (which had bonds to 1 C)": [0.04, -0.04], "surface Ta (which had 3 N among its neighbours)": [0.79, 1.27]}}, "dipole_of_the_free_adsorbate_debye": 0.41, "work_function_clean_and_covered_eV": [5.23, 2.97], "d_band_centre_of_the_clean_site_from_the_fermi_level_eV": {"Ta": 1.42}, "other_relaxed_structures": [{"binding": "3 of its N are each bonded to 1 Ta of the surface; 4 of its H are each bonded to 1 Ta of the surface.", "closest_bonds": ["adsorbate N (which had bonds to 2 C and 1 Zr) to surface Ta (which had 3 N among its neighbours), 2.28 Å", "adsorbate N (which had bonds to 2 C and 1 Zr) to surface Ta (which had 3 N among its neighbours), 2.29 Å"], "energy_from_the_same_zero_eV": -4.05}], "structure": {"about": "In Å, from the slab's nearest atom, with z along the outward normal.", "cell_ang": [[10.15, 0.0, 0.0], [-5.075, 8.79, 0.0], [0.0, 0.0, 33.0]], "adsorbate": ["Zr 3.61 3.12 2.65", "C 0.10 0.04 2.09", "C 1.18 -0.98 1.86", "C 2.54 -0.21 1.97", "C 2.20 1.22 2.29", "C 0.76 1.36 1.74", "H -0.50 -0.02 2.99", "H 1.05 -1.88 2.47", "H 3.33 -0.62 2.60", "H 2.20 1.43 3.37", "H 0.18 2.22 2.13", "C 4.12 3.82 5.37", "N 3.56 2.66 4.71", "C 3.31 1.60 5.66", "H 3.43 4.27 6.10", "H 5.06 3.60 5.90", "H 4.35 4.62 4.64", "H 2.59 1.91 6.44", "H 4.23 1.29 6.18", "H 2.90 0.72 5.16", "C 2.98 6.26 2.80", "N 2.47 4.94 2.45", "C 1.20 4.77 3.18", "H 2.38 7.08 2.32", "H 2.87 6.46 3.88", "H 4.03 6.37 2.53", "H 1.34 4.98 4.25", "H 0.42 5.44 2.79", "H 0.82 3.75 3.07", "C 6.61 3.94 2.93", "N 5.75 2.89 2.39", "C 6.17 1.63 3.00", "H 7.61 3.94 2.43", "H 6.80 3.80 4.00", "H 6.16 4.93 2.78", "H 7.17 1.32 2.65", "H 6.20 1.71 4.10", "H 5.48 0.81 2.74"], "nearest_atoms_of_the_slab": ["Ta 0.00 0.00 0.00", "Ta 2.60 1.53 0.17", "Ta 0.04 2.97 0.00", "Ta 2.59 -1.44 0.03", "Ta 2.56 7.36 0.01", "Ta 5.22 2.96 0.09", "Ta 2.58 4.46 0.09", "Ta 7.72 4.43 0.00", "Ta 7.65 1.47 -0.02", "Ta 5.16 5.86 -0.03", "Ta 0.04 5.88 -0.02", "Ta 5.19 0.01 -0.01", "N 0.91 1.50 -1.44", "N 0.91 -1.45 -1.45", "N 3.45 0.03 -1.42"]}}, "as_the_other_functionals_relaxed_it": {"rev-vdW-DF2": {"lattice_longer_by_percent": 0.3, "bond_from_its_C_to_Ta_ang": 2.1}, "vdW-DF2": {"lattice_longer_by_percent": 2.7, "binding": "2 of its C are each bonded to 1 Ta of the surface; 2 of its C are each bonded to 2 Ta of the surface; 1 of its C is bonded to 3 Ta of the surface; 2 of its N are each bonded to 1 Ta of the surface. Within the adsorbate 4 Zr–C bonds opened and 1 Zr–H bond formed.", "bond_from_its_C_to_Ta_ang": 2.15}}, "orbital_levels_from_the_vacuum_eV": {"about": "An empty level within 1.2 eV of the vacuum is left out.", "r²SCAN+rVV10": {"free_adsorbate": {"highest_filled": -4.51}}}, "notes_on_the_results": {"doubts": ["It counts as whole, but has 4 Zr–C bonds stretched by over 18%, and so has gone part of the way to a reaction."]}, "runs_below": "They are those on the slab with its adsorbate, and any that ran out of memory. The references' had like inputs, and are left out with their warnings. The first steps were stopped after six on purpose, which the DFT code can call a failure.", "run_times": ["run in the DFT code that needed more memory, 3 runs: 65 to 1,850 s each on 8 vCPUs (AMD EPYC, Intel Xeon).", "relaxations with a learned potential, and not DFT (122 atoms): 39 s on one shared H100.", "search for poses with the learned potential PET-MAD-S 1.6.0 and D3, 2 runs (122 atoms): 1,304 to 2,032 s each on 16 vCPUs (AMD EPYC, Intel Xeon).", "r²SCAN+rVV10 first steps from several poses in the DFT code, 4 runs (122 atoms): 1,067 to 3,684 s each on 8 vCPUs (AMD EPYC, Intel Xeon).", "r²SCAN+rVV10 relaxation, 6 runs (122 atoms): 375 to 2,299 s each on 8 vCPUs (AMD EPYC, Intel Xeon).", "r²SCAN+rVV10 single point (122 atoms): 1,094 s on 16 vCPUs (Intel Xeon).", "r²SCAN+rVV10 single point, 2 runs (122 atoms): 904 to 1,477 s each on 8 vCPUs (AMD EPYC, Intel Xeon).", "rev-vdW-DF2 relaxation, 2 runs (122 atoms): 843 to 1,064 s each on 8 vCPUs (AMD EPYC, Intel Xeon).", "rev-vdW-DF2 single point, 2 runs (122 atoms): 301 to 656 s each on 8 vCPUs (Intel Xeon).", "vdW-DF2 relaxation, 2 runs (122 atoms): 1,118 to 1,143 s each on 8 vCPUs (AMD EPYC).", "vdW-DF2 single point, 2 runs (122 atoms): 226 to 323 s each on 8 vCPUs (AMD EPYC, Intel Xeon)."]}